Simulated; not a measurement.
{"formula": "Zn2CoO4", "space_group": "P4_122", "property": "electronic permittivity and Born charges", "method": {"name": "HSE06 perturbation theory, with the ions held, on the structure from r²SCAN+U (U = 2.3 eV on Co), in its magnetic order", "program": "dft", "known_error": "In our tests of HSE06 on 15 magnetic insulators, beside four in which it gave no value or didn't finish, the electronic permittivity was typically 6% from the measured one, and no crystal's mean error was much over 10%, except in two compounds of Eu, whose values were 20 and 51% too high."}, "notes": ["The indices and the reflectance, at normal incidence, hold well below the gap and above the vibrations, and the polarisability is by Clausius and Mossotti's relation. A single permittivity is a mean over directions, and the single index and the reflectance follow from the mean electronic permittivity. The principal indices are listed lowest first, and the birefringence is their spread.", "Tensors have x along a and y in the plane of a and b, and a Born tensor is that of the atom at its site's listed position, with a row for each direction of the field. An element's sites are numbered in the structure's order.", "The structure's stability wasn't tested in HSE06.", "The remaining notes are on the crystal's structure and ground state.", "In our tests on oxides, the gap in r²SCAN with a U missed measured ones by 0.5 eV on average, and was about as often too wide as too narrow.", "r²SCAN+U can choose the wrong magnetic order, or give one to a crystal that really has none."], "caution": "Some of these results are doubtful; see the notes after them.", "values": {"electronic_permittivity": 5.9, "refractive_index": 2.43, "principal_refractive_indices": [2.385, 2.45, 2.45], "birefringence": 0.065, "reflectance_below_the_gap": 0.174, "electronic_polarisability_Å3_per_formula_unit": 10.4, "electronic_permittivity_tensor": [[6.0, 0, 0], [0, 6.0, 0], [0, 0, 5.69]], "born_charges_e": [{"site": "Zn1", "mean": 2.31, "tensor": [[3.31, 0, -0.86], [0, 1.36, 0], [-0.47, 0, 2.28]]}, {"site": "Zn2", "mean": 2.52, "tensor": [[2.61, -0.18, 0.51], [-0.18, 2.61, -0.51], [-0.13, 0.13, 2.33]]}, {"site": "Co", "mean": 3.21, "tensor": [[3.51, 0, 1.11], [0, 3.31, 0], [1.04, 0, 2.82]]}, {"site": "O1", "mean": -2.14, "tensor": [[-2.67, -0.73, -0.15], [-0.75, -2.28, -0.06], [-0.1, 0.08, -1.46]]}, {"site": "O2", "mean": -1.88, "tensor": [[-1.67, 0.58, 0.05], [0.65, -1.72, 0.25], [-0.27, 0.11, -2.25]]}]}, "structure": {"cell": {"a": 5.862, "c": 8.211}, "sites": [["Zn", "4a", 0, 0.25, 0], ["Zn", "4c", 0.2505, 0.2505, 0.375], ["Co", "4b", 0.5, 0.2574, 0], ["O", "8d", 0.033, 0.2735, 0.7498], ["O", "8d", 0.2718, 0.4824, 0.9813]], "relaxed_in": "r²SCAN+U (U = 2.3 eV on Co)", "starting_structure": "a calculated one from the Alexandria database"}, "ground_state": {"method": "r²SCAN+U", "program": "dft", "energy_above_hull_meV_per_atom": 79, "magnetic_order": "antiferromagnetic"}, "notes_on_the_results": {"notes": ["Where the gap without exact exchange is narrow or closed, as it is here, HSE06's electronic permittivity can be far off."]}, "run_times": {"this_property": ["HSE06 single point (28 atoms, 36 k-points, spin-polarised): 22 min on 16 vCPUs (Intel Xeon).", "HSE06 DFPT permittivity and Born charges with their ground state (28 atoms, 36 k-points, further k-points of its own for the field's response, spin-polarised): 13 min on 32 vCPUs (Intel Xeon).", "Together these used 13 vCPU-hours."]}}